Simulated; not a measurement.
{"formula": "Li2USeS2", "space_group": "C2/m", "property": "plasma frequency and Fermi velocity", "method": {"name": "r²SCAN", "program": "The DFT code and BoltzTraP2 26.3.1", "known_error": "In our tests on 28 metals, its plasma frequencies missed the measured ones by 13% in the median and were mostly too high, most of all in the magnets Fe and FeSn, at 1.7 and 2.6 times the measured."}, "notes": ["BoltzTraP2 interpolated the bands from 1686 irreducible k-points. The sums over the Fermi surface are at 300 K, without spin–orbit coupling. The plasma frequency is Drude's, unscreened. All electrons are taken to have one mean free path λ, which isn't calculated. Correlations that make electrons heavier are left out.", "In reality an actinide's 5f bands are much changed by spin–orbit coupling and by correlation, which are left out, so these figures are only a rough guide wherever those bands reach the Fermi level.", "These are the figures of the magnetic order that is given, and can change much with that order.", "The remaining notes are on the crystal's structure and ground state.", "A partly filled 5f shell has several states in r²SCAN, and a calculation can end in one that is up to 0.1 eV per atom above the lowest, with another gap and another ranking of the magnetic orders.", "The ground state's moments on uranium are the spins alone, without the orbital moments that spin–orbit coupling brings. The real moments on uranium, and their order, may be quite different, or they may vanish.", "r²SCAN puts the filled 5f levels of uranium too high and the empty ones too low, which can close a gap, and then makes its magnetic order unreliable.", "r²SCAN can give a metal moments that are too large, or that the real one lacks, and can choose the wrong order."], "caution": "Some of these results are doubtful; see the notes after them.", "values": {"plasma_frequency_eV": 0.35, "rms_fermi_velocity_1e5_m_per_s": 1.15, "resistivity_times_mean_free_path_1e-16_ohm_m2": 520, "lowest_plasma_frequency_eV": 0.16, "highest_plasma_frequency_eV": 0.53, "resistivity_times_mean_free_path_along_best_axis_1e-16_ohm_m2": 250, "resistivity_times_mean_free_path_along_worst_axis_1e-16_ohm_m2": null, "spin_polarisation_of_current_percent": 100}, "structure": {"cell": {"a": 6.814, "b": 11.936, "c": 6.626, "beta": 109.81}, "sites": [["Li", "2a", 0, 0, 0], ["Li", "2d", 0, 0.5, 0.5], ["Li", "4g", 0, 0.3241, 0], ["U", "4h", 0, 0.1704, 0.5], ["Se", "4i", 0.2497, 0, 0.7607], ["S", "8j", 0.2459, 0.1726, 0.2568]], "relaxed_in": "r²SCAN", "starting_structure": "a calculated one, made by putting other elements into a structure from the Materials Project or the Crystallography Open Database and relaxing it with the learned potential PET-OMat"}, "ground_state": {"method": "r²SCAN", "program": "dft", "energy_above_hull_meV_per_atom": 0, "magnetic_order": "ferromagnetic", "kind_of_order_is_decided_in_this_method": false}, "notes_on_the_results": {"notes": ["The plasma frequency is 0.53 eV along b, 0.23 at 9° from the normal to the bc plane and 0.16 at 9° from c, with a root mean square of 0.35.", "The resistivity times λ is 250 × 10⁻¹⁶ Ω m² along b, 875 at 8° from the normal to the bc plane and 1600 at 8° from c, with a harmonic mean of 520. A product of over 999 isn't given as a value, since it is only rough, and the k-mesh's noise can make it far too low.", "The mean plasma frequency is 0.35 eV for the majority spin and 0.00 eV for the minority spin, which add in squares. In these sums the two spins have 0.07 and 0.00 states per eV and atom. With one relaxation time, the current's spin polarisation is 100%, in favour of the majority spin.", "A plasma frequency under 0.2 eV may be mostly the k-mesh's noise.", "In this method it has few carriers, whose number rests on a slight overlap of the bands, so these figures are only rough.", "The remaining notes are on the crystal's structure and ground state.", "The magnetic order is undecided, since the lowest states are too close to rank with confidence.", "The ground state's bands, in r²SCAN, touch or overlap only slightly, and that functional can close a real gap.", "Spin–orbit coupling takes the ground state's density of states at the Fermi level from 0.11 to 0.15 per eV per atom."]}, "run_times": {"this_property": ["r²SCAN single point with band energies, 8 runs (12 atoms, 480 k-points, spin-polarised): from 28 s (bands at 94 k-points) to 63 s (bands at 843 k-points) on 16 vCPUs (AMD EPYC), summing to 5.9 min.", "BoltzTraP2, band interpolation and Boltzmann transport, 4 runs (12 atoms, 4 bands): from 3 s (94 irreducible k-points) to 11 s (1,686 irreducible k-points) on 4 vCPUs (Intel Xeon), summing to 20 s.", "Together these used 96 vCPU-minutes."]}}